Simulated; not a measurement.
{"formula": "CdI2", "space_group": "P3m1", "property": "Seebeck coefficient against doping and temperature", "of": {"carriers": "holes"}, "method": {"name": "Boltzmann equation at a constant relaxation time, on r²SCAN's bands with spin–orbit coupling and without rVV10", "program": "The DFT code and BoltzTraP2 26.3.1", "known_error": "In our only tests with gaps over 1 eV in r²SCAN, on three oxides and TiCoSb, whose gaps reach 2.2 eV, it fell short of all 14 measured coefficients, typically by a third. Our checks add no k-points between the lines that a note describes, so a value can occasionally be off by several times what they show, above all where many bands cross near an edge, as in a supercell."}, "notes": ["Each mass is that of one parabolic band with as many holes and the same conductivity or Seebeck coefficient.", "The values without an axis are for grains of all orientations side by side.", "While one sign of carrier conducts, the coefficient depends on how the relaxation time changes with energy, and not on its length. The second set of values has scattering in proportion to the density of states, which in doped crystals missed measurements by more, nearly always falling short, and sometimes had the wrong sign.", "Doping only moves the Fermi level in the static crystal's bands, which is crude at 10²¹ per cm³. Phonon drag and polarons are left out, and whether the crystal can be so doped or so heated isn't calculated.", "The remaining notes are on the crystal's structure and ground state.", "The gap of a halide in r²SCAN+rVV10 is typically 25 to 35% too narrow, by our tests.", "With spin–orbit coupling a gap in r²SCAN+rVV10 is usually too narrow, so it needn't be nearer the real one than the gap without."], "caution": "Some of these results are doubtful; see the notes after them.", "values": {"net_doping_per_cm3": [1e+18, 1e+19, 1e+20, 1e+21], "seebeck_coefficient_microvolt_per_K": {"300 K": [536, 345, 195, 84], "600 K": [699, 501, 311, 147], "900 K": [766, 568, 372, 189]}, "seebeck_coefficient_with_scattering_by_density_of_states_microvolt_per_K": {"300 K": [419, 225, 60, 33], "600 K": [562, 365, 179, 63], "900 K": [649, 451, 258, 103]}, "seebeck_coefficient_by_axis_microvolt_per_K": {"a": {"300 K": [520, 328, 177, 86], "600 K": [689, 492, 304, 148], "900 K": [765, 566, 371, 191]}, "c": {"300 K": [null, null, null, null], "600 K": [null, null, null, null], "900 K": [null, null, null, null]}}, "conductivity_over_relaxation_time_1e18_per_ohm_m_s": {"300 K": [0.025, 0.25, 2.0, 14], "600 K": [0.016, 0.16, 1.5, 13], "900 K": [0.013, 0.12, 1.2, 11]}, "conductivity_over_relaxation_time_by_axis_1e18_per_ohm_m_s": {"a": {"300 K": [0.034, 0.32, 2.5, 15], "600 K": [0.019, 0.19, 1.8, 14], "900 K": [0.014, 0.14, 1.4, 12]}, "c": {"300 K": [null, null, null, null], "600 K": [null, null, null, null], "900 K": [null, null, null, null]}}, "fermi_level_below_the_valence_band_top_eV": {"300 K": [-0.09, -0.03, 0.04, 0.15], "600 K": [-0.27, -0.15, -0.03, 0.12], "900 K": [-0.48, -0.3, -0.12, 0.08]}, "conductivity_mass_in_electron_masses": {"300 K": [1.1, 1.1, 1.4, 2.0], "600 K": [1.8, 1.8, 1.8, 2.2], "900 K": [2.3, 2.3, 2.3, 2.6]}, "seebeck_mass_in_electron_masses": {"300 K": [1.4, 1.5, 2.0, 2.9], "600 K": [2.5, 2.5, 2.6, 3.0], "900 K": [2.8, 2.8, 2.8, 2.9]}, "highest_power_factor_over_relaxation_time_1e10_W_per_m_K2_s": {"300 K": 11, "600 K": 27, "900 K": 39}, "doping_at_that_power_factor_per_cm3": {"300 K": 5e+20, "600 K": 1e+21, "900 K": 1e+21}, "seebeck_coefficient_at_that_power_factor_microvolt_per_K": {"300 K": 122, "600 K": 150, "900 K": 189}, "gap_of_these_bands_eV": 2.4}, "structure": {"cell": {"a": 4.247, "c": 20.684}, "sites": [["Cd", "1a", 0, 0, 0], ["Cd", "1a", 0, 0, 0.3334], ["Cd", "1b", "1/3", "2/3", 0.6666], ["I", "1a", 0, 0, 0.5835], ["I", "1b", "1/3", "2/3", 0.2503], ["I", "1b", "1/3", "2/3", 0.9169], ["I", "1c", "2/3", "1/3", 0.0832], ["I", "1c", "2/3", "1/3", 0.4165], ["I", "1c", "2/3", "1/3", 0.7498]], "relaxed_in": "r²SCAN+rVV10", "starting_structure": "a calculated one from the Materials Project"}, "ground_state": {"method": "r²SCAN+rVV10", "program": "dft", "energy_above_hull_meV_per_atom": 0, "magnetic_order": "none"}, "notes_on_the_results": {"notes": ["The bands have a gap of 2.40 eV, against a gap of 2.70 eV without spin–orbit coupling.", "The sums count the calculated bands' states within 1.2 eV of the band edges, with BoltzTraP2's limit on the Fermi function's argument (fd._FD_XMAX) set to 60. For the second set, our script finds the mean squared velocity at each energy in bins of 0.005 meV, on up to eight randomly shifted k-meshes.", "BoltzTraP2 interpolated the bands from 406 k-points that symmetry leaves distinct, and misses further points near the edges by about 3 meV. The crystal's lattice planes lie up to 20.7 Å apart, so each k-point near a band edge was put on a line of 16 across the zone, at right angles to those planes. As a check, the sums were repeated with lines of half as many, and with a Fourier series that is smoother from one line to the next, each time with other random shifts. That changes the given tables of Seebeck coefficients and conductivities by 5% or less, with a coefficient's size taken as at least 86 μV/K and at most 500. Any that it changes by over 5%, or doesn't give, is null, as is an axis's coefficient wherever its conductivity is. So is any mass or power factor that rests on one, or itself changes by over 10%, or whose best doping isn't settled.", "The highest power factor is sought among the dopings of 10¹⁷ to 10²¹ per cm³ that give the coefficient the carriers' own sign, and leave the Fermi level within 0.5 eV of the gap. At 900 K it is still rising at one of those limits."]}, "run_times": {"this_property": ["r²SCAN single point, 2 runs (9 atoms): 12 s (36 k-points) and 24 s (162 k-points) on 4 vCPUs (AMD EPYC).", "r²SCAN single point with band energies, 3 runs (9 atoms, 36 k-points): from 15 s (bands at 22 k-points) to 26 s (bands at 30 k-points) on 4 vCPUs (AMD EPYC), summing to 63 s.", "r²SCAN+SOC single point with band energies, 3 runs (9 atoms, 36 k-points): from 21 s (bands at 24 k-points) to 50 s (bands at 84 k-points) on 16 vCPUs (AMD EPYC), summing to 96 s.", "r²SCAN+SOC single point with band energies, 2 runs (9 atoms, 36 k-points, bands at 153 k-points): 3.8 min each on 16 vCPUs (Intel Xeon).", "BoltzTraP2, band interpolation and Boltzmann transport, 3 runs (9 atoms, 30 bands): from 28 s (206 irreducible k-points) to 77 s (406 irreducible k-points) on 4 vCPUs (AMD EPYC), summing to 3.0 min.", "Together these used 2.7 vCPU-hours."]}}